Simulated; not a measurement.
{"formula": "Ba(BF4)F", "space_group": "Amm2", "property": "large polarons", "method": {"name": "r²SCAN, by Fröhlich's model and Feynman's solution of it, from the band masses, the Born charges and the vibrations at Γ", "program": "dft", "known_error": "In our tests on six simple semiconductors and halides, the electrons' coupling lay within 20% of the value that follows from measurements in five (listed by Devreese, arXiv:cond-mat/0004497) and was half of it in CuCl (whose measured phonon we took from memory), and holes, edges of d or f bands and compounds of Pb, Bi or Po weren't tested."}, "notes": ["Masses are in electron masses, at the polar phonons' energy from each band edge, and α is the Fröhlich coupling. The model leaves out short-range forces, which can trap a carrier whatever its α.", "Here k is in the reciprocal vectors of the cell that is given.", "The remaining notes are on the crystal's structure and ground state.", "The gap of a halide in r²SCAN is typically 25 to 35% too narrow, by our tests."], "caution": "Some of these results are doubtful; see the notes after them.", "values": {"electron_frohlich_coupling": null, "electron_polaron_binding_meV": null, "electron_polaron_mass_m_e": null, "hole_frohlich_coupling": null, "hole_polaron_binding_meV": null, "hole_polaron_mass_m_e": null, "mean_longitudinal_polar_phonon_meV": null}, "structure": {"cell": {"a": 5.236, "b": 4.814, "c": 7.627}, "sites": [["Ba", "2a", 0, 0, 0], ["B", "2b", 0.5, 0, 0.4177], ["F", "2a", 0, 0, 0.6592], ["F", "4c", 0.2771, 0, 0.3148], ["F", "4e", 0.5, 0.2386, 0.5203]], "relaxed_in": "r²SCAN", "starting_structure": "a calculated one from the Alexandria database"}, "ground_state": {"method": "r²SCAN", "program": "dft", "energy_above_hull_meV_per_atom": 18, "magnetic_order": "none"}, "notes_on_the_results": {"notes": ["A vibration at Γ is imaginary, at 57i cm⁻¹, so the crystal would distort. That vibration's kinetic energy is 98% F.", "ε∞ is 2.13. What follows is for the undistorted crystal, and leaves out any vibration that stays imaginary with the long wave's own field. By the others, 1/ε∞ − 1/ε₀, as a mean over directions, is 0.330. The longitudinal polar modes that screen most lie between 16 and 141 meV. One mean stands for them only roughly. Of all this, only ε∞ counts as a value.", "Electrons, at Γ: the conductivity mass is 0.57, and α uses ⟨√m⟩² = 0.57. Summed over the polar modes, α is 4.97, and with a mean phonon of 39 meV the length √(ħ/2mω) is 13.1 Å. The polaron is bound by 207 meV, and its mass is 2.2. None of these numbers for the electrons counts as a value, since the crystal would distort.", "Holes, at a point near k = (0.5, 0.29, 1): the conductivity mass is 4.0, and α uses ⟨√m⟩² = 5.1. Summed over the polar modes, α is 14.77, and with a mean phonon of 39 meV the length √(ħ/2mω) is 4.4 Å. The polaron is bound by 1010 meV, and its mass is 10000. With the band's anisotropy, the coupling is taken to add to the polaron's mass as α = 19.60 would in a round band. By direction and band, the masses run from about 2.5 to 35 or more, so one mass stands for them only roughly. The polaron's binding and mass are unsure, since so strongly coupled a carrier may well trap itself and hop, which a large polaron's model doesn't describe. None of these numbers for the holes counts as a value, since the crystal would distort, and since in r²SCAN another valley at a point near k = (0, 0.27, 0), or a flat stretch of the band, lies within 0.05 eV of their edge, and the model leaves that out.", "The remaining notes are on the crystal's structure and ground state.", "The crystal lies 18 meV per atom above another structure of this formula, one from our own calculations in space group Pmn2_1."]}, "run_times": {"this_property": ["r²SCAN DFPT Γ-point phonons, permittivity and Born charges with their ground state (7 atoms, 90 k-points, further k-points of its own for the field's response): 26 s on 4 vCPUs (Intel Xeon).", "r²SCAN single point with band energies, 6 runs (7 atoms, 90 k-points): from 6 s (bands at 17 k-points) to 17 s (bands at 99 k-points) on 4 vCPUs (Intel Xeon), summing to 59 s.", "Together these used 5.7 vCPU-minutes."]}}